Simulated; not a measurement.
{"material": "GaN with Zn on 6.25% of the cation sites and W on 2.08% of the cation sites, stress-free", "wanted": "its permittivity, stiffness and piezoelectric constants", "series": ["GaN with 3n Zn on cation sites and n W on cation sites, in a cell of 48 formula units, stress-free: the number n changes"], "method": "Plane-wave PAW DFT in our DFT code, at 0 K, in a neutral periodic cell of 48 formula units, Ga44Zn3WN48, with a smooth cutoff centred at 570 eV (510 in HSE06). Structures were searched with the learned potential PET-MAD, and relaxed on the forces of r²SCAN+rVV10. The cations are in one fixed quasi-random arrangement. The cell's a and c are relaxed, and it keeps its hexagonal shape. Values in r²SCAN, PBEsol, LDA and HSE06 are each relaxed again in that functional, on its own lattice. Gaps are between the last filled and the first empty level on four k-points that include Γ, after a search for lower electronic states. Optical permittivities and Born charges are by perturbation theory, on k-points that our DFT code refines. The ions' harmonic response, the stiffness and the Berry phases are by finite differences on a shifted 2×2×2 k-mesh, and in HSE06 on those four points.", "definitions": "Permittivities are relative and at fixed strain, stiffnesses are at fixed field, and piezoelectric constants are the proper ones. All are those of one domain, with no part from moving walls, hopping defects or a change of phase. Axis 3 is c, from a cation to the anion that it bonds along c, and the tensors are averaged about it. d33f = e33/C33 and e31f = e31 − e33·C13/C33 are a clamped film's, kt² = e33²/(e33² + ε₀·ε33·C33), and the sound speed is the longitudinal one at open circuit. The effective polar frequency is that at which one vibration with all the Born charges' strength would give the ions' part of the permittivity. The shifts are means along axis 3, for a field or a strain along it, and linearity is tested only there. Coordinations are Hoppe's effective ones.", "known_errors": ["Mean errors of r²SCAN+rVV10 against measurements at room temperature, with marks that were set beforehand: undoped wurtzites' stiffness, 5% on 15 values (mark 10%); undoped wurtzites' piezoelectric constants, 17% on 6 values (mark 20%); undoped wurtzites' static permittivity, 8% on 5 values (mark 15%); d33 in wurtzite alloys other than AlScN, 57% on 4 values (mark 30%), which misses; their gain in d33, 37% on 6 changes with doping (mark 50%); wurtzites' optical permittivity, 12% on 11 values (mark 10%) and 37% on 5 changes with doping (mark 50%), which misses.", "For GaN alone, the sizes were off by these amounts: static permittivity +0 to +1% (2 values); stiffness −2 to +5% (5 values); optical permittivity +1% (1 value).", "Most alloys' measured values are films' or resonators', and laboratories differ by up to about half, so that error may not all be the method's. Strained films, GaN's piezoelectric constants and hosts other than AlN, GaN and ZnO weren't checked against measurements.", "Against denser k-meshes, in three alloys, the semilocal permittivities, stiffnesses and e33 moved by 0.2% at most, and the shears' e by under 2%.", "In 8 polar cells VASP, along our DFT code's patterns of shifts, differed on average by 12.6% in the ions' part of ε33, 1.2% in e33 and 0.3% in C33.", "In 12 nitride alloys, the standard deviation between two or three quasi-random arrangements was 0 to 8% in e33, 1 to 12% in d33f and 0 to 5% in ε33."], "phases": {"wurtzite": {"static_permittivity_33": {"r²SCAN+rVV10": 11.51, "r²SCAN": 11.64, "PBEsol": 12.32, "LDA": 11.79, "HSE06": 11.29}, "static_permittivity_11": {"r²SCAN+rVV10": 10.09, "r²SCAN": 10.16, "PBEsol": 10.73, "LDA": 10.31, "HSE06": 9.78}, "optical_permittivity_33": {"r²SCAN+rVV10": 5.82, "r²SCAN": 5.8, "PBEsol": 6.38, "LDA": 6.19, "HSE06": 5.4}, "optical_permittivity_11": {"r²SCAN+rVV10": 5.6, "r²SCAN": 5.58, "PBEsol": 6.11, "LDA": 5.93, "HSE06": 5.23}, "e33_C_per_m2": {"r²SCAN+rVV10": 0.78, "r²SCAN": 0.7, "PBEsol": 0.74, "LDA": 0.83, "HSE06": 0.71}, "e31_C_per_m2": {"r²SCAN+rVV10": -0.45, "r²SCAN": -0.41, "PBEsol": -0.44, "LDA": -0.48, "HSE06": -0.42}, "e15_C_per_m2": {"r²SCAN+rVV10": -0.29, "r²SCAN": -0.26, "PBEsol": -0.27, "LDA": -0.3, "HSE06": -0.27}, "d33_pm_per_V": {"r²SCAN+rVV10": 2.9, "r²SCAN": 2.6, "PBEsol": 2.9, "LDA": 3.0, "HSE06": 2.6}, "d31_pm_per_V": {"r²SCAN+rVV10": -1.5, "r²SCAN": -1.4, "PBEsol": -1.6, "LDA": -1.6, "HSE06": -1.4}, "d15_pm_per_V": {"r²SCAN+rVV10": -3.2, "r²SCAN": -2.8, "PBEsol": -3.1, "LDA": -3.3, "HSE06": -2.8}, "d33f_pm_per_V": {"r²SCAN+rVV10": 2.08, "r²SCAN": 1.88, "PBEsol": 2.1, "LDA": 2.18, "HSE06": 1.91}, "e31f_C_per_m2": {"r²SCAN+rVV10": -0.65, "r²SCAN": -0.59, "PBEsol": -0.63, "LDA": -0.7, "HSE06": -0.6}, "thickness_coupling_kt2_percent": {"r²SCAN+rVV10": 1.6, "r²SCAN": 1.3, "PBEsol": 1.4, "LDA": 1.7, "HSE06": 1.3}, "C33_GPa": {"r²SCAN+rVV10": 374, "r²SCAN": 369, "PBEsol": 353, "LDA": 379, "HSE06": 370}, "C11_GPa": {"r²SCAN+rVV10": 348, "r²SCAN": 345, "PBEsol": 329, "LDA": 351, "HSE06": 351}, "C12_GPa": {"r²SCAN+rVV10": 135, "r²SCAN": 131, "PBEsol": 127, "LDA": 137, "HSE06": 131}, "C13_GPa": {"r²SCAN+rVV10": 98, "r²SCAN": 94, "PBEsol": 93, "LDA": 101, "HSE06": 96}, "C44_GPa": {"r²SCAN+rVV10": 91, "r²SCAN": 91, "PBEsol": 85, "LDA": 90, "HSE06": 94}, "sound_speed_along_c_km_per_s": {"r²SCAN+rVV10": 7.8, "r²SCAN": 7.76, "PBEsol": 7.6, "LDA": 7.77, "HSE06": 7.77}, "gap_eV": {"r²SCAN+rVV10": 1.61, "r²SCAN": 1.64, "PBEsol": 1.34, "LDA": 1.27, "HSE06": 2.57}, "lattice_constants_A": {"r²SCAN+rVV10": [3.189, 5.184], "r²SCAN": [3.196, 5.196], "PBEsol": [3.194, 5.195], "LDA": [3.164, 5.148], "HSE06": [3.198, 5.19]}, "what_explains_them_in_r²SCAN+rVV10": {"c_over_a": 1.626, "mean_u": 0.3776, "least_and_most_buckling_of_a_column_A": [0.53, 0.67], "volume_per_cation_site_A3": 22.83, "density_g_per_cm3": 6.244, "by_element": {"Ga": {"coordination": 4.0, "bond_A": 1.943, "bader_charge_e": 1.67, "born_charge_11_33_e": [2.67, 2.79], "shift_against_N_pm_per_MV_per_cm": 0.26, "shift_against_N_pm_per_percent_of_strain": 0.83}, "Zn": {"coordination": 3.9, "bond_A": 2.013, "bader_charge_e": 1.12, "born_charge_11_33_e": [1.91, 2.01], "shift_against_N_pm_per_MV_per_cm": 0.35, "shift_against_N_pm_per_percent_of_strain": 0.57}, "W": {"coordination": 4.0, "bond_A": 1.875, "bader_charge_e": 2.49, "born_charge_11_33_e": [3.36, 4.48], "shift_against_N_pm_per_MV_per_cm": 0.1, "shift_against_N_pm_per_percent_of_strain": 1.79}, "N": {"coordination": 3.9, "bond_A": 1.946, "bader_charge_e": -1.65, "born_charge_11_33_e": [-2.63, -2.78]}}, "effective_polar_frequency_11_33_per_cm": [538, 503], "ions'_part_of_the_permittivity_33": {"linear": 5.69, "between fields of ±1 MV/cm": 5.69}, "with_the_ions_clamped": {"e33_C_per_m2": -0.87, "C33_GPa": 454}, "ions'_part_of_e33_C_per_m2": {"linear": 1.65, "between strains of ±0.5%": 1.65}}}}, "changes": {"from": "GaN, stress-free", "the wurtzite phase's static permittivity along c": {"r²SCAN+rVV10": 0.97, "r²SCAN": 1.01, "PBEsol": 1.13, "LDA": 1.09, "HSE06": 1.01, "methods_agree_on_the_sign": "yes"}, "the wurtzite phase's e33, in C/m²": {"r²SCAN+rVV10": -0.01, "r²SCAN": -0.03, "PBEsol": -0.01, "LDA": 0.02, "HSE06": -0.06, "methods_agree_on_the_sign": "no"}, "the wurtzite phase's d33 with its plane clamped, in pm/V": {"r²SCAN+rVV10": 0.12, "r²SCAN": 0.06, "PBEsol": 0.14, "LDA": 0.2, "HSE06": -0.01, "methods_agree_on_the_sign": "too close to tell"}, "the wurtzite phase's thickness coupling kt², in %": {"r²SCAN+rVV10": 0.0, "r²SCAN": -0.1, "PBEsol": -0.1, "LDA": 0.0, "HSE06": -0.3, "methods_agree_on_the_sign": "too close to tell"}, "the wurtzite phase's C33, in GPa": {"r²SCAN+rVV10": -30, "r²SCAN": -30, "PBEsol": -29, "LDA": -30, "HSE06": -31, "methods_agree_on_the_sign": "yes"}}, "r²SCAN+rVV10_structure_of_the_wurtzite_phase": {"cell_A": [[9.566, 0.0, 0.0], [0.0, 11.046, 0.0], [0.0, 0.0, 10.369]], "fractional_positions": {"Ga": "0.9999 0.9997 0.0014; 0.1656 0.2494 0.0025; 0.0007 0.1655 0.2511; 0.1653 0.4162 0.2523; 0.0009 0.9985 0.4983; 0.1668 0.2504 0.4976; 0.0002 0.1647 0.7497; 0.1602 0.4137 0.7520; 0.0000 0.5016 0.0022; 0.1653 0.7509 0.0023; 0.9989 0.6681 0.2505; 0.1661 0.9158 0.2516; 0.0007 0.5006 0.4974; 0.1671 0.7514 0.4969; 0.0005 0.6679 0.7507; 0.1669 0.9170 0.7498; 0.3329 0.9979 0.0016; 0.4999 0.2419 0.0042; 0.3313 0.1654 0.2516; 0.5011 0.4165 0.2499; 0.4992 0.2485 0.4882; 0.3252 0.1610 0.7522; 0.3262 0.5043 0.0042; 0.4999 0.7511 0.0035; 0.3348 0.6695 0.2517; 0.4997 0.9154 0.2516; 0.5001 0.7515 0.4974; 0.3327 0.6752 0.7518; 0.4985 0.9187 0.7505; 0.6672 0.9978 0.0018; 0.8344 0.2493 0.0024; 0.6677 0.1652 0.2500; 0.8331 0.4162 0.2497; 0.6659 0.9975 0.4978; 0.8340 0.2493 0.4980; 0.6733 0.1619 0.7518; 0.8401 0.4138 0.7520; 0.6747 0.5045 0.0049; 0.8349 0.7515 0.0029; 0.8341 0.9156 0.2504; 0.6678 0.5017 0.4882; 0.8333 0.7501 0.4982; 0.6671 0.6756 0.7513; 0.8344 0.9170 0.7499", "Zn": "0.3331 0.9983 0.4987; 0.3319 0.5015 0.4878; 0.6663 0.6687 0.2516", "W": "0.4998 0.4162 0.7479", "N": "0.0002 0.0010 0.1880; 0.1659 0.2503 0.1885; 0.9994 0.1659 0.4393; 0.1602 0.4144 0.4381; 0.0000 0.9999 0.6883; 0.1661 0.2505 0.6885; 0.9999 0.1669 0.9378; 0.1662 0.4165 0.9388; 0.9995 0.5000 0.1886; 0.1664 0.7489 0.1882; 0.9994 0.6660 0.4390; 0.1602 0.9145 0.4363; 0.9999 0.5007 0.6881; 0.1662 0.7495 0.6878; 0.0001 0.6663 0.9379; 0.1658 0.9163 0.9388; 0.3324 0.0006 0.1885; 0.4996 0.2488 0.1883; 0.3324 0.1721 0.4373; 0.5063 0.4141 0.4382; 0.3330 0.9998 0.6947; 0.4992 0.2538 0.6917; 0.3327 0.1673 0.9393; 0.4999 0.4157 0.9297; 0.3335 0.4994 0.1888; 0.4948 0.7527 0.1861; 0.3335 0.6725 0.4380; 0.5060 0.9148 0.4366; 0.3389 0.4973 0.7003; 0.4995 0.7512 0.6893; 0.3330 0.6668 0.9381; 0.5007 0.9170 0.9388; 0.6672 0.0002 0.1882; 0.8343 0.2489 0.1893; 0.6677 0.1656 0.4394; 0.8338 0.4159 0.4395; 0.6666 0.0000 0.6881; 0.8331 0.2502 0.6881; 0.6671 0.1667 0.9383; 0.8341 0.4162 0.9379; 0.6665 0.4936 0.1862; 0.8388 0.7529 0.1868; 0.6674 0.6665 0.4478; 0.8336 0.9167 0.4390; 0.6623 0.4978 0.6935; 0.8346 0.7503 0.6889; 0.6670 0.6669 0.9378; 0.8334 0.9173 0.9374"}}, "run_times": ["one phase's search with PET-MAD, and its r²SCAN+rVV10 relaxations in our DFT code, 2 runs (96 atoms): 160 to 197 s each on 8 vCPUs (Intel Xeon).", "r²SCAN+rVV10 relaxations and responses to fields and strains, for 1 phase, in our DFT code (96 atoms): 2,346 s on 16 vCPUs (AMD EPYC).", "the phases relaxed again in r²SCAN, in our DFT code, with steps from PET-MAD (96 atoms): 64 s on 8 vCPUs (AMD EPYC).", "r²SCAN relaxations and responses to fields and strains, for 1 phase, in our DFT code (96 atoms): 2,208 s on 16 vCPUs (Intel Xeon).", "the phases relaxed again in PBEsol, in our DFT code, with steps from PET-MAD (96 atoms): 46 s on 8 vCPUs (Intel Xeon).", "PBEsol relaxations and responses to fields and strains, for 1 phase, in our DFT code (96 atoms): 3,947 s on 16 vCPUs (Intel Xeon).", "the phases relaxed again in LDA, in our DFT code, with steps from PET-MAD (96 atoms): 112 s on 8 vCPUs (Intel Xeon).", "LDA relaxations and responses to fields and strains, for 1 phase, in our DFT code (96 atoms): 1,817 s on 16 vCPUs (Intel Xeon).", "HSE06 relaxations and responses to fields and strains, for 1 phase, in our DFT code (96 atoms): 8,342 s on 16 vCPUs (Intel Xeon)."]}